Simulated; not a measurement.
{"formula": "V4GeSiN2", "space_group": "P-6m2", "property": "orbital make-up of the electronic states", "method": {"name": "r²SCAN, with Löwdin's projections of the states", "program": "our DFT code", "known_error": "In our tests on 61 crystals, our DFT code and VASP agreed within 0.05 eV on a centre and 1 point on a share nine times in ten, but another choice of orbitals often changes a share by 10 to 60% of itself, and typically moves a centre by 0.1 eV, or by 0.3 for an early metal's d and 0.7 for a metal's p."}, "notes": ["Our DFT code projects the states on free atoms' orbitals, made orthogonal by Löwdin's method, and our own script averages over energy, so counts and shares are approximate.", "A shell's centre is the mean energy of the middle 80% of its filled states, over all its element's atoms, and its marks are the means around their 10% and 90% points. Its count includes its share of the bonds, so a formally empty shell has one too.", "What a shell has below the lowest energy that is counted, as in the 2s bands of N, O and F, is left out, so its count can be short.", "Energies are from the Fermi level, and states are counted down to −12 eV, or −17 for Ge 4s. A shell may have gaps between its marks, so its centre is a mean and needn't be a level. Weight in a distant band can pull a mark far out, and the centre too.", "Densities of states are of both spins, and are converged to about 5%, except beside narrow peaks and in dips. Those at the Fermi level are averaged over about 0.1 eV, so beside a steep edge they take in its tail.", "The rest of the states lies in shells that aren't named, such as most elements' outer s, or in no orbital, as between the atoms. Most metals' empty p shells aren't projected on, so their neighbours' counts and shares take in part of that weight.", "The remaining notes are on the crystal's structure and ground state.", "r²SCAN can give a metal moments that are too large, or that the real one lacks, and can choose the wrong order."], "structure": {"cell": {"a": 2.963, "c": 12.178}, "sites": [["V", "2g", 0, 0, 0.3406], ["V", "2h", "1/3", "2/3", 0.1663], ["Ge", "1a", 0, 0, 0], ["Si", "1d", "1/3", "2/3", 0.5], ["N", "2i", "2/3", "1/3", 0.2523]], "relaxed_in": "r²SCAN", "starting_structure": "a calculated one from the Open Quantum Materials Database"}, "values": {"filled_shells": {"V 3d": {"electrons_per_atom": 3.8, "centre_eV": -2.75, "lower_mark_eV": -6.7, "upper_mark_eV": -0.4}, "Ge 4s": {"electrons_per_atom": 1.5, "centre_eV": -9.22, "lower_mark_eV": -12.0, "upper_mark_eV": -4.8}, "Ge 4p": {"electrons_per_atom": 2.8, "centre_eV": -3.98, "lower_mark_eV": -8.6, "upper_mark_eV": -1.5}, "Si 3p": {"electrons_per_atom": 2.9, "centre_eV": -4.01, "lower_mark_eV": -8.4, "upper_mark_eV": -1.5}, "N 2p": {"electrons_per_atom": 4.1, "centre_eV": -6.41, "lower_mark_eV": -7.6, "upper_mark_eV": -4.9}}, "states_at_the_fermi_level_per_eV_per_atom": 0.48, "mean_states_per_eV_per_atom_in_ranges_from_the_fermi_level": {"−1.5 to 0 eV": 0.55, "−0.3 to 0 eV": 0.49, "0 to 0.3 eV": 0.74, "0 to 1.5 eV": 0.84}, "shares_at_the_fermi_level_percent": {"V 3d": 86, "Si 3p": 4, "Ge 4p": 3, "N 2p": 3, "the rest": 3}, "states_at_the_fermi_level_per_eV_per_atom_of_its_element": {"V 3d": 0.82, "Ge 4s": 0.015, "Ge 4p": 0.13, "Si 3p": 0.15, "N 2p": 0.056}}, "ground_state": {"method": "r²SCAN", "program": "our DFT code", "energy_above_hull_meV_per_atom": 111, "magnetic_order": "ferrimagnetic"}, "notes_on_the_results": {"notes": ["Within 1.5 eV of the Fermi level the density of states, per eV and atom and averaged over about 0.1 eV, is highest (1.43) at +1.45 eV. Within 1.5 eV of the Fermi level it is lowest (0.26) at the lower end of that range."]}, "run_times": {"this_property": ["Our DFT code, r²SCAN single point with density of states (8 atoms, 588 k-points, 3,750-point k-mesh for the density of states, spin-polarised): 36 s on 16 vCPUs (AMD EPYC)."]}}